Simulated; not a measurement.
{"formula": "CaCuAl4", "space_group": "Cmcm", "property": "electric field gradients and quadrupole couplings", "method": {"name": "r²SCAN", "program": "dft", "known_error": "In our tests on 74 crystals, 83 quadrupole couplings of various elements lay typically 10% from the measured ones, and within 25% four times in five, though small ones can be far off."}, "notes": ["The gradients are for atoms at rest. Vzz is the tensor's principal value of largest size. A coupling is the size of eQVzz/h, for the isotope's tabulated quadrupole moment Q (Stone, IAEA, INDC(NDS)-0833, 2021). A site's number counts its element's sites in the structure's order."], "caution": "Some of these results are doubtful; see the notes after them.", "values": {"sites": {"Ca": {"Vzz_1e21_V_per_m2": 1.85, "asymmetry": 0.04, "isotope": "43Ca", "quadrupole_coupling_size_MHz": 1.82, "highest_NQR_line_MHz": 0.391}, "Cu": {"Vzz_1e21_V_per_m2": 0.77, "asymmetry": 0.64, "Vzz_axis": "along c", "isotope": "63Cu", "quadrupole_coupling_size_MHz": 4.11, "highest_NQR_line_MHz": 2.19}, "Al1": {"Vzz_1e21_V_per_m2": -1.4, "asymmetry": 0.9, "isotope": "27Al", "quadrupole_coupling_size_MHz": 4.97, "highest_NQR_line_MHz": 1.34}, "Al2": {"Vzz_1e21_V_per_m2": -2.53, "asymmetry": 0.09, "isotope": "27Al", "quadrupole_coupling_size_MHz": 8.96, "highest_NQR_line_MHz": 2.68}, "Al3": {"Vzz_1e21_V_per_m2": -1.79, "asymmetry": 0.62, "isotope": "27Al", "quadrupole_coupling_size_MHz": 6.35, "highest_NQR_line_MHz": 1.79}}}, "structure": {"cell": {"a": 4.09, "b": 15.437, "c": 6.793}, "sites": [["Ca", "4c", 0, 0.3801, 0.25], ["Cu", "4c", 0, 0.7289, 0.25], ["Al", "4a", 0, 0, 0], ["Al", "4c", 0, 0.5734, 0.25], ["Al", "8f", 0, 0.1849, 0.0557]], "relaxed_in": "r²SCAN", "starting_structure": "a calculated one from the Alexandria database"}, "ground_state": {"method": "r²SCAN", "program": "dft", "energy_above_hull_meV_per_atom": 24, "magnetic_order": "none"}, "notes_on_the_results": {"notes": ["At Cu, a coarser mesh of k-points changes the gradient by 10%.", "By Löwdin's projections, Cu's d orbitals hold 9.68 electrons, and dxy + dx²−y² − (dxz + dyz)/2 − dz² is 0.00, with z along the axis of Vzz. These counts move charge from anions to cations, so they compare only between sites with like neighbours, and to about 0.03 electron. A positive imbalance makes Vzz more positive, but uneven p orbitals, which aren't counted, often outweigh it.", "At Ca, Al1, Al2 and Al3, a coarser mesh of k-points may change the gradient by up to a quarter, or by 0.04 × 10²¹ V/m² where it is small.", "Where the asymmetry is near 1, Vzz's sign and axis say little."]}, "run_times": {"this_property": ["r²SCAN single point with electric field gradients, 2 runs (12 atoms): 9 s (480 k-points) and 15 s (1,120 k-points) on 16 vCPUs (AMD EPYC).", "r²SCAN single point (12 atoms, 480 k-points): 10 s on 16 vCPUs (AMD EPYC).", "Together these used 9.1 vCPU-minutes."]}}